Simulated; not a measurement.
{"material": "amorphous SiO₂/largely crystalline HfO₂ with an oxide layer of 50% Ga and 50% Nb", "family": "dipole layers between amorphous silica and largely crystalline hafnia", "design": {"dopant": "Ga", "codopant": "Nb", "share": 50}, "added_cations_1e14_per_cm2": {"Ga": 3.63, "Nb": 3.63}, "method": "Learned potentials made this structure. NEP89 quenched the two films, and PET-MAD relaxed them, and then, with every mass set to 25 u, melted the middle of the stack at 5000 K, held it at 3200 K for 4.5 ps, cooled it to 1400 K in 9 ps and then to 100 K, and relaxed it. r²SCAN at 500 eV (PAW, Γ point, dipole correction) then relaxed it for up to 12 steps, towards 0.12 eV/Å. Atoms tagged 0 stayed where the potentials put them, and those tagged 2 moved as one body. The undoped stacks' and crystalline oxides' values were calculated beforehand in the DFT code, with the same PAW files. A threshold shift is the vacuum step of a blank, which is the same stack with a layer of HfO₂, less this stack's.", "check_against_measurements": "This method missed its check: for six elements, differences between mean shifts were 0.32 V off, where 0.25 was allowed and predicting no change gives 0.44. That supports a large change's direction, and not its size. The other quantities are unchecked. No measured shift was compared for Ga. No measured shift was compared for Nb.", "limits": "There is no silicon channel, gate metal or fixed charge, and the layer was put at the interface by hand. The potentials have no explicit long-range electrostatics. PET-MAD's energies favour large dipoles more than r²SCAN's do, so it probably exaggerates differences between layers. The slab's free faces can set its gap. The melt's height is fixed by an assumed volume for each oxide, which the added thickness mostly repeats.", "note": "This is one small glass. Its step scatters from glass to glass by 0.6 to 1.2 V, depending on the layer, so only the mean of many is a prediction. A state's shares are as the DFT code divides it among the atoms, and another division would give other shares.", "zero_of_the_shifts": "The blank only adds HfO₂ to HfO₂, which should shift nothing, yet its vacuum step lies 0.26 ± 0.05 V from that of the stack with no layer, for an unknown cause. So the zero of these shifts is unsure by about that much, and those from the blank were mostly more negative than the measured ones. This layer's mean shift is negative from the blank and positive from the stack with no layer, so the calculation doesn't show which way it moves a threshold.", "threshold_shift_of_all_cells_V": {"mean": -0.053, "standard_error": 0.07, "cells": 127, "mean_from_the_stack_with_no_layer": 0.209}, "r2SCAN": {"vacuum_step_hafnia_less_silica_eV": -1.034, "slab_gap_eV": 3.758, "highest_filled_state_shares": {"Si": 0.0, "O": 0.96, "Hf": 0.04, "Nb": 0.0, "Ga": 0.0}, "lowest_empty_state_shares": {"Si": 0.02, "O": 0.31, "Hf": 0.07, "Nb": 0.59, "Ga": 0.01}, "threshold_shift_V": -0.75, "largest_force_left_eV_per_angstrom": 0.092, "dopants": {"Ga": {"effective_coordination_number": 3.92, "oxygen_bond_angstrom": 1.855, "share_of_its_oxygens_on_Si": 0.33, "share_of_its_oxygens_on_Hf": 0.6}, "Nb": {"effective_coordination_number": 4.57, "oxygen_bond_angstrom": 1.917, "share_of_its_oxygens_on_Si": 0.3, "share_of_its_oxygens_on_Hf": 0.6}}, "Si_O_Si_bridges": 43, "oxygens_on_one_Si": 10, "O_O_bonds": 0}, "structure_from_the_learned_potentials": {"cell_angstrom": [10.5, 10.5, 29.0], "elements": "Si Si Si O O Si O Si O O O O O Si O Si O Si O O O Si O O Si O O O O O Si Si Si O Si Si O Si O O O O Si O Si O O O O O Si Si O O O Si Si O O O Si O O Si O O O O O O O O O O Hf O Hf Hf Hf O O Hf O O O O O O Hf Hf O Hf Hf O O Hf Hf O O Hf Hf Hf O O O Hf O Hf O Hf Hf O O O O O Hf O O Hf O O O O O O O O O O Hf O O O O O Hf O O Hf O O O Hf O Nb Ga Ga O O O O O Ga O Nb O O Ga O O O O Nb Nb O O O", "tags": "011111111000010101011101111100100011001111100111110000000001000010010111211122221121122112212122121221212111221211121122111121211211222121222221111111111111111111111111", "positions_angstrom": [[6.223, 4.49, 6.425], [5.973, 4.36, 9.478], [8.311, 2.81, 10.541], [2.293, 3.301, 10.983], [8.752, 8.37, 12.332], [0.721, 5.601, 10.715], [0.93, 4.985, 9.239], [8.694, 6.91, 11.491], [8.602, 6.013, 12.842], [4.187, 0.811, 5.775], [7.568, 8.087, 5.876], [6.368, 3.982, 7.953], [7.666, 4.291, 5.677], [10.216, 9.16, 12.613], [9.73, 7.758, 7.358], [2.301, 1.736, 11.431], [4.166, 2.169, 7.969], [7.974, 2.751, 13.682], [9.373, 4.705, 7.612], [8.291, 2.429, 12.114], [1.828, 0.869, 10.135], [2.245, 7.708, 11.926], [4.89, 8.663, 6.23], [9.968, 6.692, 10.557], [5.305, 9.817, 11.113], [7.358, 7.021, 10.646], [5.048, 8.295, 10.579], [6.868, 10.024, 10.708], [3.679, 10.112, 8.068], [10.27, 10.38, 7.085], [7.416, 0.079, 9.267], [9.988, 9.17, 8.099], [6.169, 7.696, 6.685], [6.127, 0.39, 8.25], [6.041, 7.303, 9.766], [3.847, 3.602, 11.51], [9.416, 6.224, 5.328], [9.2, 7.764, 5.823], [9.724, 3.275, 9.936], [0.36, 4.68, 11.963], [0.885, 8.041, 12.773], [0.001, 9.874, 11.168], [1.324, 9.811, 10.175], [8.571, 9.499, 8.776], [10.389, 3.931, 8.624], [5.381, 5.861, 9.55], [7.985, 1.541, 9.603], [7.305, 4.069, 10.345], [2.071, 6.441, 10.964], [4.88, 10.065, 12.646], [9.216, 4.729, 5.982], [3.746, 9.859, 6.448], [6.428, 7.874, 8.309], [5.076, 3.48, 5.82], [2.205, 9.547, 5.908], [0.645, 10.102, 5.752], [0.906, 2.618, 6.083], [0.977, 9.071, 8.719], [0.717, 1.18, 5.28], [4.807, 3.527, 10.218], [3.995, 2.358, 6.349], [5.842, 6.102, 6.387], [2.51, 2.918, 5.957], [4.596, 0.791, 8.731], [4.52, 0.497, 10.295], [0.59, 2.769, 7.703], [10.373, 3.712, 5.406], [2.479, 9.007, 10.972], [10.183, 8.895, 5.057], [3.88, 2.039, 12.093], [1.862, 0.972, 12.799], [4.051, 4.754, 12.575], [9.814, 4.66, 22.121], [4.578, 0.309, 20.341], [10.213, 7.787, 19.859], [6.689, 9.275, 14.735], [1.065, 0.525, 22.414], [6.314, 8.433, 23.511], [2.81, 3.187, 23.513], [6.314, 9.907, 22.122], [6.325, 2.74, 19.314], [7.606, 7.705, 14.125], [6.313, 1.935, 21.928], [10.226, 4.381, 16.809], [3.404, 1.789, 18.609], [4.562, 1.89, 23.886], [1.063, 1.895, 23.886], [1.467, 0.745, 20.278], [5.347, 1.234, 18.661], [9.813, 3.189, 23.513], [2.815, 9.91, 22.127], [9.035, 2.851, 20.025], [6.31, 3.186, 23.513], [8.06, 4.622, 20.18], [1.063, 7.143, 23.887], [9.816, 8.438, 23.515], [2.702, 8.495, 16.381], [2.814, 1.937, 21.928], [8.536, 10.1, 16.738], [4.563, 0.523, 22.413], [4.561, 5.772, 22.406], [5.693, 3.221, 15.756], [6.316, 7.184, 21.924], [0.999, 6.049, 20.385], [8.059, 1.89, 23.884], [10.279, 6.512, 16.414], [6.564, 6.71, 18.875], [2.252, 2.73, 19.903], [8.064, 7.14, 23.88], [1.062, 5.777, 22.41], [6.204, 8.27, 19.896], [1.059, 4.337, 23.94], [3.999, 4.636, 15.39], [8.276, 8.695, 19.998], [4.577, 5.561, 20.333], [4.562, 4.332, 23.934], [2.803, 6.565, 19.699], [8.943, 1.923, 18.178], [9.819, 1.94, 21.93], [2.814, 8.436, 23.513], [2.72, 6.706, 17.579], [6.545, 3.467, 13.942], [2.898, 9.833, 14.833], [0.395, 3.209, 19.692], [8.062, 4.333, 23.936], [6.507, 9.936, 18.65], [9.816, 9.91, 22.126], [0.665, 8.534, 16.234], [5.952, 1.329, 16.673], [6.312, 4.657, 22.121], [2.87, 9.944, 19.604], [2.749, 4.47, 18.833], [4.565, 7.138, 23.88], [2.812, 7.187, 21.926], [9.824, 7.189, 21.927], [10.198, 9.636, 18.768], [8.062, 5.772, 22.409], [1.658, 8.342, 19.674], [2.81, 4.66, 22.125], [8.063, 0.522, 22.413], [4.565, 9.58, 23.938], [8.062, 9.582, 23.939], [1.066, 9.586, 23.943], [6.18, 4.788, 19.356], [9.85, 9.833, 13.998], [9.341, 2.853, 16.409], [3.538, 5.028, 17.222], [7.107, 0.224, 15.696], [5.283, 4.416, 17.508], [8.6, 7.028, 15.6], [7.563, 3.513, 16.451], [0.055, 1.407, 16.027], [3.317, 9.764, 17.686], [10.203, 10.13, 15.78], [4.341, 1.836, 14.769], [3.61, 0.587, 13.713], [4.195, 8.214, 19.827], [3.446, 7.415, 12.92], [10.138, 5.066, 13.551], [9.853, 6.759, 18.32], [4.006, 7.309, 15.437], [9.271, 3.589, 14.29], [8.04, 1.474, 14.692], [4.294, 6.115, 14.041], [8.537, 10.322, 18.763], [6.069, 6.488, 13.834], [0.691, 5.877, 14.754], [8.26, 0.905, 20.332]]}, "structure_after_r2SCAN": {"cell_angstrom": [10.5, 10.5, 29.0], "elements": "Si Si Si O O Si O Si O O O O O Si O Si O Si O O O Si O O Si O O O O O Si Si Si O Si Si O Si O O O O Si O Si O O O O O Si Si O O O Si Si O O O Si O O Si O O O O O O O O O O Hf O Hf Hf Hf O O Hf O O O O O O Hf Hf O Hf Hf O O Hf Hf O O Hf Hf Hf O O O Hf O Hf O Hf Hf O O O O O Hf O O Hf O O O O O O O O O O Hf O O O O O Hf O O Hf O O O Hf O Nb Ga Ga O O O O O Ga O Nb O O Ga O O O O Nb Nb O O O", "tags": "011111111000010101011101111100100011001111100111110000000001000010010111211122221121122112212122121221212111221211121122111121211211222121222221111111111111111111111111", "positions_angstrom": [[6.223, 4.49, 6.425], [6.033, 4.349, 9.489], [8.367, 2.788, 10.516], [2.384, 3.246, 10.945], [8.878, 8.292, 12.36], [0.843, 5.619, 10.635], [0.984, 4.966, 9.17], [8.803, 6.867, 11.461], [8.738, 5.915, 12.776], [4.187, 0.811, 5.775], [7.568, 8.087, 5.876], [6.368, 3.982, 7.953], [7.666, 4.291, 5.677], [10.349, 9.073, 12.6], [9.73, 7.758, 7.358], [2.382, 1.692, 11.429], [4.166, 2.169, 7.969], [8.202, 2.667, 13.645], [9.373, 4.705, 7.612], [8.423, 2.358, 12.064], [1.867, 0.847, 10.133], [2.382, 7.665, 11.85], [4.89, 8.663, 6.23], [10.063, 6.678, 10.502], [5.359, 9.826, 11.123], [7.465, 7.044, 10.626], [5.14, 8.294, 10.605], [6.912, 10.081, 10.714], [3.679, 10.112, 8.068], [10.27, 10.38, 7.085], [7.431, 0.097, 9.251], [9.988, 9.17, 8.099], [6.169, 7.696, 6.685], [6.127, 0.39, 8.25], [6.116, 7.296, 9.782], [3.926, 3.552, 11.476], [9.416, 6.224, 5.328], [9.2, 7.764, 5.823], [9.779, 3.285, 9.952], [0.558, 4.71, 11.906], [1.005, 7.934, 12.691], [0.074, 9.82, 11.168], [1.381, 9.787, 10.165], [8.571, 9.499, 8.776], [10.389, 3.931, 8.624], [5.454, 5.848, 9.614], [8.033, 1.558, 9.532], [7.369, 4.055, 10.348], [2.204, 6.458, 10.809], [4.958, 10.056, 12.666], [9.216, 4.729, 5.982], [3.746, 9.859, 6.448], [6.428, 7.874, 8.309], [5.076, 3.48, 5.82], [2.205, 9.547, 5.908], [0.645, 10.102, 5.752], [0.906, 2.618, 6.083], [0.977, 9.071, 8.719], [0.717, 1.18, 5.28], [4.889, 3.463, 10.191], [3.995, 2.358, 6.349], [5.842, 6.102, 6.387], [2.51, 2.918, 5.957], [4.596, 0.791, 8.731], [4.534, 0.476, 10.294], [0.59, 2.769, 7.703], [10.373, 3.712, 5.406], [2.57, 9.001, 10.935], [10.183, 8.895, 5.057], [3.966, 2.016, 12.102], [1.956, 0.935, 12.803], [4.159, 4.711, 12.519], [10.246, 4.585, 22.074], [4.987, 0.226, 20.299], [10.602, 7.714, 19.805], [6.938, 9.144, 14.737], [1.496, 0.45, 22.368], [6.745, 8.358, 23.464], [3.241, 3.112, 23.467], [6.745, 9.832, 22.075], [6.483, 2.673, 19.212], [7.775, 7.538, 14.134], [6.745, 1.86, 21.882], [10.498, 4.299, 16.748], [3.715, 1.632, 18.53], [4.993, 1.815, 23.84], [1.495, 1.82, 23.84], [1.861, 0.659, 20.261], [5.664, 1.094, 18.568], [10.245, 3.114, 23.467], [3.246, 9.835, 22.081], [9.504, 2.76, 19.983], [6.742, 3.11, 23.466], [8.44, 4.455, 20.07], [1.495, 7.068, 23.84], [10.248, 8.362, 23.469], [2.966, 8.442, 16.383], [3.246, 1.862, 21.881], [8.845, 10.047, 16.686], [4.995, 0.448, 22.366], [4.993, 5.696, 22.36], [5.961, 3.145, 15.728], [6.748, 7.108, 21.878], [1.421, 5.967, 20.34], [8.491, 1.815, 23.838], [10.516, 6.423, 16.37], [6.988, 6.647, 18.827], [2.688, 2.642, 19.86], [8.496, 7.065, 23.833], [1.494, 5.701, 22.364], [6.617, 8.185, 19.866], [1.491, 4.262, 23.893], [4.199, 4.584, 15.343], [8.677, 8.632, 19.982], [5.009, 5.496, 20.284], [4.994, 4.256, 23.888], [3.215, 6.494, 19.666], [9.306, 1.85, 18.138], [10.251, 1.864, 21.883], [3.246, 8.36, 23.467], [3.048, 6.644, 17.558], [6.779, 3.389, 13.924], [3.021, 9.843, 14.876], [0.847, 3.135, 19.616], [8.493, 4.258, 23.889], [6.904, 9.85, 18.607], [10.248, 9.835, 22.08], [0.921, 8.421, 16.212], [6.235, 1.226, 16.574], [6.744, 4.582, 22.075], [3.265, 9.856, 19.584], [3.202, 4.378, 18.798], [4.996, 7.063, 23.833], [3.244, 7.112, 21.88], [10.256, 7.114, 21.881], [10.563, 9.556, 18.685], [8.494, 5.697, 22.362], [2.041, 8.27, 19.609], [3.242, 4.584, 22.078], [8.495, 0.446, 22.367], [4.997, 9.505, 23.892], [8.494, 9.507, 23.892], [1.497, 9.51, 23.897], [6.563, 4.714, 19.254], [10.086, 9.753, 13.993], [9.648, 2.758, 16.339], [3.866, 4.989, 17.167], [7.407, 0.121, 15.626], [5.652, 4.458, 17.378], [8.801, 6.856, 15.587], [7.859, 3.361, 16.396], [0.365, 1.324, 15.958], [3.729, 9.647, 17.664], [10.514, 10.04, 15.746], [4.491, 1.823, 14.778], [3.71, 0.592, 13.736], [4.6, 8.143, 19.802], [3.571, 7.344, 12.847], [10.323, 5.02, 13.496], [10.209, 6.658, 18.298], [4.189, 7.284, 15.348], [9.512, 3.504, 14.217], [8.305, 1.364, 14.602], [4.429, 6.044, 13.987], [8.906, 10.262, 18.71], [6.214, 6.372, 13.799], [0.904, 5.812, 14.688], [8.667, 0.849, 20.285]]}, "run_times": ["melt and quench of 2 cells with the learned potential PET-MAD, 64 runs (168 atoms): 3,096 to 5,842 s each on 4 vCPUs (AMD EPYC, Intel Xeon).", "r²SCAN relaxation, 127 runs (168 atoms): 116 to 860 s each on 16 vCPUs (AMD EPYC, Intel Xeon).", "HSE06 single point, 4 runs (168 atoms): 423 to 811 s each on 16 vCPUs (AMD EPYC, Intel Xeon)."]}